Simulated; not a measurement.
{"title": "Ligand's substitution by a radical, on θ-TaN(0001), with a full layer of NH in the places of the next N: first TaCl₅ binds at N–H and loses Cl as HCl; and in this step the radical NH₂ replaces the grafted group's Cl, which leaves as a radical", "sort": "ligand's substitution by a radical", "process": "Steps of this sort occur in a plasma's half-cycle of atomic layer deposition. These molecules and this surface are one of many combinations that were calculated for comparison, and need not be a working process.", "equation": "N–TaCl₄* + NH₂ → N–TaCl₃(NH₂)* + Cl", "notation": "A star marks what is bound to the surface. The atoms before a grafted atom count the surface's hydrogens that its ligands have taken, and it may be bonded to more.", "surface": "θ-TaN(0001), with a full layer of NH in the places of the next N, carrying the product of N–H* + TaCl₅ → N–TaCl₄* + HCl. Its Ta atom is bonded to one N of the face's own", "molecules": ["TaCl₅, tantalum pentachloride", "NH₂, amino radical"], "series": [{"series": "on θ-TaN(0001), with a full layer of NH in the places of the next N: first TaL₅ binds at N–H and loses L as HL; and in this step the radical NH₂ replaces the grafted group's L, which leaves as a radical", "what_changes": "the ligand L", "here": "Cl"}, {"series": "on θ-TaN(0001), with a full layer of NH in the places of the next N: first TaCl₅ binds at N–H and loses Cl as HCl; and in this step the radical R replaces the grafted group's Cl, which leaves as a radical", "what_changes": "the radical R", "here": "NH₂"}], "method": {"slab": "The slab was cut from the bulk crystal, with 7 atomic layers, and Ta outermost on both sides. The lowest 3 are held at the bulk's places. The cell has r²SCAN+rVV10's own lattice constants. θ-TaN has the structure of WC, and isn't the usual hexagonal phase, ε. Barrier films are mostly cubic or amorphous. The full, ordered layer is an idealised ending. For this record DFT relaxed all but the 36 held atoms of the slab's 112 (Ta₄₉N₄₈H₁₁Cl₄), in a periodic cell of 10.15 by 10.15 Å at 120° (0.89 nm²) that is 27.5 Å high.", "dft": "Plane-wave PAW DFT in our DFT code, with a cutoff of 510 eV (around which the plane waves fade out), a 3×3 mesh of k-points shifted from Γ by 0.5 and 0.5 of a step, Gaussian smearing of 0.2 eV and a dipole correction. Each gas is one molecule in a box, at the same cutoff. Structures were converged on r²SCAN+rVV10's own forces, to 0.03 eV/Å unless a doubt says otherwise, by our optimiser, in which a learned potential only chooses the next point. Each energy is then a single point with a search for lower electronic states, magnetic ones included. The values in rev-vdW-DF2 and RPBE are such single points on r²SCAN+rVV10's structures, and not those methods' own minima or saddles. RPBE has no dispersion term, so can put a state that dispersion binds, as it does a large adsorbed molecule, far too high.", "search": "Paths were searched with the potential PET-MAD (PET-MAD-S 1.6, learned from r²SCAN without spin), with D3(BJ) added. From 3 choices of reacting atoms it relaxed 224 poses with the bonds half made, tried to climb from 33 of them to saddles, and drove the bonds from 20 other starts, and found 32 paths, repeats included. 4 of the lowest paths were then tried in DFT. The record gives one that runs downhill from the gas if there is one, and otherwise the lowest, preferring those without side reactions. Each saddle has a negative curvature in DFT, and was followed down on both sides. A lower path, or another reaction altogether, may exist. Any barrier between the gas and the path's start wasn't searched for in DFT.", "zero_point_terms": "They are harmonic, from the vibrations of 9 atoms at and around the reacting bonds, with all the others held. Each is for r²SCAN+rVV10's own states, and needn't suit a method whose value is between others."}, "known_errors": ["This sort of step hasn't been checked against measurements. Where 17 of our saddles' energies from the gas were set against experiments, mostly for small molecules on silicon and metals, r²SCAN+rVV10 was off by 0.38 eV on average (70% of their mean size), and too low in 16. On the same structures the error was 0.30 eV (55%) in rev-vdW-DF2, 0.28 eV (51%) in RPBE.", "In 97 random steps of this kind, searched with one potential, a second search with twice the tries found a path more than 0.1 eV lower, or one with no barrier, in 16, where barriers averaged 0.9 eV. Three slower ones hadn't ended, and neither search can find a mechanism that wasn't among its routes.", "On our structures, mostly of non-metals, VASP's single points repeated 133 of r²SCAN+rVV10's barriers to 0.008 eV on average (1% of their mean size), and 159 reaction energies to 0.012 eV (1%). A finer k-mesh moved such values by under 0.01 eV on average (under 1%), and by 0.17 eV at most.", "Energies are electronic ones, extrapolated to no smearing, with no zero-point, thermal or entropy terms and no spin–orbit coupling. They hold for this slab and coverage, and the slab's size wasn't varied for this case."], "doubts": ["Some of these results are doubtful; see the notes after them."], "reacting_bonds": {"site_and_mechanism": "at the grafted Ta", "bonds_to_form": ["Ta108–N113"], "bonds_to_break": ["Ta108–Cl109"]}, "outcome": "One saddle was found on the path. The path's largest rise is from the path's end to the products apart.", "values": [{"quantity": "barrier", "definition": "The energy of the saddle less that of the adsorbed complex. The path itself starts 0.05 eV above the latter, and no barrier between those two was calculated.", "eV": {"r²SCAN+rVV10": 0.37, "rev-vdW-DF2": 0.37, "RPBE": 0.44}, "agreement": "The slab's 2 methods with dispersion span 0.00 eV, or 0% of r²SCAN+rVV10's value.", "zero_point_term_to_add_eV": {"r²SCAN+rVV10": 0.01}}, {"quantity": "saddle's energy from the gas", "definition": "The energy of the saddle less that of the reactants apart. It's negative where the saddle lies below the gas's level.", "eV": {"r²SCAN+rVV10": -0.73, "rev-vdW-DF2": -0.89, "RPBE": -0.3}, "agreement": "The slab's 2 methods with dispersion agree on the sign, and span 0.16 eV, or 22% of r²SCAN+rVV10's value. RPBE, without dispersion, has the same sign as r²SCAN+rVV10.", "zero_point_term_to_add_eV": {"r²SCAN+rVV10": 0.17}}, {"quantity": "reverse barrier", "definition": "The energy of the saddle less that of the path's end.", "eV": {"r²SCAN+rVV10": 1.01, "rev-vdW-DF2": 0.94, "RPBE": 0.94}, "agreement": "The slab's 2 methods with dispersion span 0.07 eV, or 7% of r²SCAN+rVV10's value.", "zero_point_term_to_add_eV": {"r²SCAN+rVV10": 0.0}}, {"quantity": "largest rise", "definition": "Each method's own largest rise from one state to a later one, between the reactants and the products, among the states that it calculated. In r²SCAN+rVV10 it's from the path's end to the products apart.", "eV": {"r²SCAN+rVV10": 2.19, "rev-vdW-DF2": 2.13, "RPBE": 1.62}, "agreement": "The slab's 2 methods with dispersion span 0.06 eV, or 3% of r²SCAN+rVV10's value.", "zero_point_term_to_add_eV": {"r²SCAN+rVV10": -0.02}}, {"quantity": "adsorption energy", "definition": "The energy of the adsorbed complex less that of the reactants apart. It's negative where the gas binds, before it reacts. Only places near the reacting sites were searched.", "eV": {"r²SCAN+rVV10": -1.1, "rev-vdW-DF2": -1.26, "RPBE": -0.73}, "agreement": "The slab's 2 methods with dispersion agree on the sign, and span 0.16 eV, or 15% of r²SCAN+rVV10's value. RPBE, without dispersion, has the same sign as r²SCAN+rVV10.", "zero_point_term_to_add_eV": {"r²SCAN+rVV10": 0.16}}, {"quantity": "reaction energy", "definition": "The energy of the products apart less that of the reactants apart. It's negative where the step releases energy. The surface after was relaxed from this path's end, and may not be in its lowest form.", "eV": {"r²SCAN+rVV10": 0.45, "rev-vdW-DF2": 0.31, "RPBE": 0.39}, "agreement": "The slab's 2 methods with dispersion agree on the sign, and span 0.14 eV, or 31% of r²SCAN+rVV10's value. RPBE, without dispersion, has the same sign as r²SCAN+rVV10.", "zero_point_term_to_add_eV": {"r²SCAN+rVV10": 0.15}}, {"quantity": "reaction energy before anything leaves", "definition": "The energy of the path's end less that of the reactants apart.", "eV": {"r²SCAN+rVV10": -1.74, "rev-vdW-DF2": -1.83, "RPBE": -1.24}, "agreement": "The slab's 2 methods with dispersion agree on the sign, and span 0.09 eV, or 5% of r²SCAN+rVV10's value. RPBE, without dispersion, has the same sign as r²SCAN+rVV10.", "zero_point_term_to_add_eV": {"r²SCAN+rVV10": 0.17}}, {"quantity": "desorption energy of what leaves", "definition": "The energy of the products apart less that of the path's end. It includes the surface's relaxation afterwards, and no barrier to it was searched for.", "eV": {"r²SCAN+rVV10": 2.19, "rev-vdW-DF2": 2.13, "RPBE": 1.62}, "agreement": "The slab's 2 methods with dispersion agree on the sign, and span 0.06 eV, or 3% of r²SCAN+rVV10's value. RPBE, without dispersion, has the same sign as r²SCAN+rVV10.", "zero_point_term_to_add_eV": {"r²SCAN+rVV10": -0.02}}], "rate_constants": {"about": "log₁₀ of rates in s⁻¹ over one saddle at one site, by harmonic transition-state theory. Each takes its method's energies, and r²SCAN+rVV10's quantum vibrations of the atoms that the zero-point terms cover, with those under 50 cm⁻¹ raised to that. The spread is that of the methods with dispersion. It isn't the whole error, since tunnelling, other paths, anharmonic motion and the other atoms' entropy are left out. None is given where a barrier is too low for the theory, or from a molecule that the method binds by under 3kT. They haven't been checked against measurements, and aren't rates of growth or etching.", "tables": [{"of": "From the adsorbed complex over the saddle. The molecule can desorb instead, so this doesn't rank gases by how readily they react. The products lie above this saddle, so the whole step can be far slower.", "rates": [{"celsius": 100, "log10_per_second": {"r²SCAN+rVV10": 7.3, "rev-vdW-DF2": 7.4, "RPBE": 6.4}, "spread_in_decades": 0.1}, {"celsius": 200, "log10_per_second": {"r²SCAN+rVV10": 8.4, "rev-vdW-DF2": 8.4, "RPBE": 7.7}, "spread_in_decades": 0.0}, {"celsius": 300, "log10_per_second": {"r²SCAN+rVV10": 9.1, "rev-vdW-DF2": 9.1, "RPBE": 8.5}, "spread_in_decades": 0.0}, {"celsius": 400, "log10_per_second": {"r²SCAN+rVV10": 9.6, "rev-vdW-DF2": 9.6, "RPBE": 9.1}, "spread_in_decades": 0.0}]}, {"of": "Backwards from the path's end over the saddle. The molecule can desorb instead, so this doesn't rank gases by how readily they react.", "rates": [{"celsius": 100, "log10_per_second": {"r²SCAN+rVV10": -1.6, "rev-vdW-DF2": -0.6, "RPBE": -0.6}, "spread_in_decades": 1.0}, {"celsius": 200, "log10_per_second": {"r²SCAN+rVV10": 1.3, "rev-vdW-DF2": 2.1, "RPBE": 2.1}, "spread_in_decades": 0.8}, {"celsius": 300, "log10_per_second": {"r²SCAN+rVV10": 3.2, "rev-vdW-DF2": 3.9, "RPBE": 3.8}, "spread_in_decades": 0.7}, {"celsius": 400, "log10_per_second": {"r²SCAN+rVV10": 4.5, "rev-vdW-DF2": 5.1, "RPBE": 5.1}, "spread_in_decades": 0.6}]}]}, "notes": ["A separate search over sites and conformers found no product of this equation alone that lies more than 0.05 eV below this path's.", "In rev-vdW-DF2 the atoms' moments differ much from r²SCAN+rVV10's in the surface before the step, the saddle, the path's end, the adsorbed complex and the surface after the step.", "In RPBE the atoms' moments differ much from r²SCAN+rVV10's in the surface before the step, the saddle, the path's end, the adsorbed complex and the surface after the step."], "states": {"about": "All of these are r²SCAN+rVV10's, unless a key names another method. An atom's number is its place in the cell, and a bonded neighbour is any atom within about 1.3 times the sum of the covalent radii, which at a saddle can be a mere contact. Energies count from the surface before the step, with any arriving gas far away. An imaginary wavenumber is from DFT's curvature along a direction that the optimiser's model gave, so its size is a lower limit. Stiff vibrations are the harmonic ones above 1300 cm⁻¹, of the atoms around the reacting bonds alone. Atoms' moments are Hirshfeld's. Where a molecule has no bound empty level, its LUMO is a state of its box. A d band's centre is taken from 10 eV below the Fermi level to 5 eV above. The dipole is the whole cell's, and is positive where its positive end is on top.", "in_order": [{"state": "the surface before the step", "is": "a minimum", "lengths_Å": {"Ta108–Cl109": 2.36}, "bonded_neighbours_Å": {"Ta108": "N85 1.87, Cl109 2.36, Cl110 2.36, Cl112 2.37, Cl111 2.38", "Cl109": "Ta108 2.36"}, "bader_charges_e": {"Ta108": 2.53, "Cl109": -0.59}, "moments_muB": {"cell": -0.03, "Ta108": 0.0, "Cl109": 0.0}, "work_function_eV": 5.02, "d_band_centres_from_the_fermi_level_eV": {"Ta108": -0.03}, "dipole_e_Å": 0.11}, {"state": "the arriving gas", "is": "a molecule of NH₂", "stiff_vibrations_per_cm": [1533, 3361, 3453], "bonded_neighbours_Å": {"N113": "H114 1.03, H115 1.03"}, "bader_charges_e": {"N113": -0.67}, "moments_muB": {"molecule": 1.0, "N113": 0.9}, "homo_lumo_gap_eV": {"r²SCAN+rVV10": 3.94}}, {"state": "the adsorbed complex", "is": "a minimum off the path, the lowest that was found with the gas whole, which may lie at another site", "energy_eV": -1.1, "lengths_Å": {"N113–Ta108": 2.0, "H114–Ta108": 2.7}, "stiff_vibrations_per_cm": [1552, 3534, 3639], "bonded_neighbours_Å": {"Ta108": "N113 2.00, N85 2.23, Cl109 2.38, Cl110 2.38, Cl112 2.43, Cl111 2.44", "N113": "H115 1.01, H114 1.01, Ta108 2.00", "H114": "N113 1.01"}, "bader_charges_e": {"Ta108": 2.65, "N113": -1.19, "H114": 0.39, "sum over the atoms from the gas": -0.41}, "moments_muB": {"cell": 0.01, "Ta108": 0.0, "N113": 0.0, "H114": 0.0}, "work_function_eV": 4.82, "dipole_e_Å": 0.21}, {"state": "the path's start", "is": "a minimum", "energy_eV": -1.06, "lengths_Å": {"Ta108–N113": 1.98, "Ta108–Cl109": 2.44}}, {"state": "the saddle", "is": "a saddle", "energy_eV": -0.73, "lengths_Å": {"Ta108–N113": 1.97, "Ta108–Cl109": 3.17}, "angles_deg": {"Cl109–Ta108–N113": 64}, "imaginary_wavenumber_per_cm": 103, "stiff_vibrations_per_cm": [1552, 3517, 3628], "bonded_neighbours_Å": {"Ta108": "N113 1.97, N85 2.07, Cl110 2.33, Cl111 2.36, Cl112 2.43", "Cl109": "none", "N113": "H114 1.01, H115 1.01, Ta108 1.97"}, "bader_charges_e": {"Ta108": 2.6, "Cl109": -0.72, "N113": -1.2}, "moments_muB": {"cell": 0.13, "Ta108": 0.0, "Cl109": 0.0, "N113": 0.0}, "work_function_eV": 5.35, "dipole_e_Å": -0.05}, {"state": "the path's end", "is": "a minimum", "energy_eV": -1.74, "lengths_Å": {"Ta108–N113": 1.97, "Ta108–Cl109": 4.95}, "stiff_vibrations_per_cm": [1537, 3345, 3586], "bonded_neighbours_Å": {"Ta108": "N85 1.94, N113 1.97, Cl112 2.36, Cl111 2.37, Cl110 2.37", "Cl109": "none", "N113": "H114 1.01, H115 1.02, Ta108 1.97"}, "bader_charges_e": {"Ta108": 2.61, "Cl109": -0.72, "N113": -1.29}, "moments_muB": {"cell": 0.49, "Ta108": 0.0, "Cl109": 0.01, "N113": 0.0}, "work_function_eV": 5.98, "dipole_e_Å": -0.36}, {"state": "the surface after the step", "is": "a minimum", "lengths_Å": {"Ta108–N113": 2.01}, "stiff_vibrations_per_cm": [1535, 3520, 3616], "bonded_neighbours_Å": {"Ta108": "N85 1.89, N113 2.01, Cl112 2.38, Cl110 2.38, Cl111 2.40", "N113": "H115 1.01, H114 1.01, Ta108 2.01"}, "bader_charges_e": {"Ta108": 2.58, "N113": -1.27}, "moments_muB": {"cell": 0.61, "Ta108": 0.0, "N113": 0.0}, "work_function_eV": 4.49, "dipole_e_Å": 0.37}, {"state": "the leaving gas", "is": "an atom of Cl", "bonded_neighbours_Å": {"Cl109": "none"}, "bader_charges_e": {"Cl109": 0.0}, "moments_muB": {"molecule": 1.0, "Cl109": 1.0}}]}, "structures": {"about": "Positions in Å of the reacting groups and the atoms that hold them, with the vacuum along +z. The slab is periodic in its plane, so two bonded atoms may be printed a cell apart. The minima and saddles are r²SCAN+rVV10's.", "the path's start": "N85 -1.70 5.84 16.08; Ta108 -1.90 5.49 18.23; Cl109 0.01 4.00 18.53; Cl110 -4.11 6.46 18.55; Cl111 -3.12 3.45 18.65; Cl112 -0.71 7.55 18.54; N113 -1.78 5.66 20.20; H114 -1.36 6.41 20.73; H115 -2.13 4.93 20.81", "the saddle": "N85 -1.65 5.83 16.09; Ta108 -1.90 5.66 18.14; Cl109 0.11 3.22 18.43; Cl110 -3.77 6.89 18.78; Cl111 -3.17 3.73 18.64; Cl112 -0.61 7.69 18.48; N113 -1.10 5.43 19.93; H114 -0.37 6.00 20.32; H115 -1.09 4.50 20.34", "the path's end": "N85 -1.68 5.85 16.03; Ta108 -1.72 5.82 17.97; Cl109 1.80 2.37 18.53; Cl110 -3.71 6.76 18.86; Cl111 -2.63 3.75 18.66; Cl112 -0.69 7.83 18.65; N113 -0.03 5.04 18.62; H114 0.72 5.60 19.00; H115 0.16 4.06 18.82"}, "notes_on_the_results": {"doubts": ["Unlike its description, what leaves is an anion at the path's end, with an electron from the metal. Its desorption energy, and so the largest rise, includes giving that back.", "The program warned of the electronic state or energy of the surface before the step (unconfirmed state).", "The program warned of the electronic state or energy of the path's end (changed spin, unconfirmed state).", "The program warned of the electronic state or energy of the adsorbed complex (unconfirmed state)."]}, "run_times": ["search for the lowest product with the learned potential PET-MAD and D3(BJ), 2 runs (114 to 115 atoms): 212 to 321 s each on 16 vCPUs (AMD EPYC, Intel Xeon).", "first guesses at the step's saddles with the learned potential PET-MAD and D3(BJ) (114 atoms): 328 s on 16 vCPUs (AMD EPYC).", "relaxations with a learned potential, and not DFT (112 atoms): 33 s on one shared H100.", "checks of the proposed structures with the learned potential PET-MAD and D3(BJ) (114 atoms): 18 s on 8 vCPUs (AMD EPYC).", "r²SCAN+rVV10 relaxation in our DFT code, with the learned potential PET-MAD choosing the steps, 5 runs (108 to 112 atoms): 125 to 5,513 s each on 16 vCPUs (AMD EPYC).", "r²SCAN+rVV10 single point in our DFT code, with a search for lower electronic states, 5 runs (108 to 112 atoms): 4,977 to 8,436 s each on 16 vCPUs (AMD EPYC, Intel Xeon).", "r²SCAN+rVV10 relaxation of a molecule in our DFT code, with the learned potential PET-MAD choosing the steps, 3 runs (1 to 6 atoms): 18 to 79 s each on 8 vCPUs (AMD EPYC).", "r²SCAN+rVV10 single point of a molecule in our DFT code, with a search for lower electronic states, 3 runs (1 to 6 atoms): 23 to 112 s each on 8 vCPUs (AMD EPYC).", "search for the step's paths with the learned potential PET-MAD and D3(BJ) (115 atoms): 1,850 s on 16 vCPUs (Intel Xeon).", "r²SCAN+rVV10 relaxation in our DFT code, with the learned potential PET-MAD choosing the steps, 5 runs (112 to 115 atoms): 2,603 to 7,996 s each on 32 vCPUs (AMD EPYC, Intel Xeon).", "r²SCAN+rVV10 single point in our DFT code, with a search for lower electronic states, 8 runs (112 to 115 atoms): 2,765 to 5,088 s each on 32 vCPUs (AMD EPYC, AMD EPYC 9755, Intel Xeon).", "r²SCAN+rVV10 search for saddles and their ends in our DFT code, with the learned potential PET-MAD choosing the steps (115 atoms): 20,281 s on 32 vCPUs (AMD EPYC).", "rev-vdW-DF2 single point of a molecule in our DFT code, with a search for lower electronic states, 2 runs (1 to 3 atoms): 13 to 89 s each on 8 vCPUs (AMD EPYC).", "RPBE single point of a molecule in our DFT code, with a search for lower electronic states, 2 runs (1 to 3 atoms): 11 to 29 s each on 8 vCPUs (AMD EPYC).", "rev-vdW-DF2 single point in our DFT code, with a search for lower electronic states (112 atoms): 301 s on 32 vCPUs (AMD EPYC).", "RPBE single point in our DFT code, with a search for lower electronic states (112 atoms): 481 s on 32 vCPUs (AMD EPYC).", "rev-vdW-DF2 single points on 4 structures in our DFT code, with a search for lower electronic states (115 atoms): 1,436 s on 32 vCPUs (AMD EPYC).", "RPBE single points on 4 structures in our DFT code, with a search for lower electronic states (115 atoms): 3,121 s on 32 vCPUs (AMD EPYC).", "r²SCAN+rVV10 force constants by finite differences in our DFT code, 5 runs (112 to 115 atoms): 3,446 to 7,912 s each on 32 vCPUs (AMD EPYC, Intel Xeon).", "r²SCAN+rVV10 force constants by finite differences in our DFT code, 2 runs (1 to 3 atoms): 62 to 75 s each on 8 vCPUs (AMD EPYC)."]}